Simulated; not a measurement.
{"formula": "BN", "space_group": "P6_3mc", "property": "point defect", "of": {"defect": "N vacancy"}, "method": {"name": "DD-RSH-CAM supercell at one k-point, with the atoms held where r²SCAN left them after a search in PBEsol, and corrected for its size", "program": "VASP 6.6.1, with our DFT code for the band gap and the permittivities, and pydefect 0.10.1 for the correction", "known_error": "Seven anion vacancies' levels were 0.2 eV from measured ones on average."}, "notes": ["Charges from +3 to −3 were calculated, in a supercell of 128 atoms whose images lie 9.8 Å apart. There, at one mean-value k-point, away from Γ, VASP relaxed 20 defect structures with PBEsol, and then, with r²SCAN, the best at each charge that the defect held. A relaxation stops, often at its first step in the second functional, once it is predicted to gain under 4 meV more in the first or 8 meV in the second, and that gain is counted. One that runs out of steps may have up to 50 meV left. The size correction (after Kumagai and Oba) uses a static permittivity of 6.7 to 7.2 by axis.", "The remaining notes are on the crystal's structure and ground state.", "The gap in r²SCAN is typically 20 to 30% too narrow, by our tests."], "caution": "Some of these results are doubtful; see the notes after them.", "values": {"host_band_gap_eV": 7.37, "stable_charges": [3, 2, 1, -3], "further_charges_may_be_stable": true, "transition_levels": [{"charges": "+3/+2", "above_valence_band_eV": 0.88, "below_conduction_band_eV": 6.49}, {"charges": "+2/+1", "above_valence_band_eV": 1.03, "below_conduction_band_eV": 6.35}, {"charges": "+1/-3", "above_valence_band_eV": 4.77, "below_conduction_band_eV": 2.6}]}, "structure": {"cell": {"a": 2.544, "c": 4.208}, "sites": [["B", "2b", "1/3", "2/3", 0], ["N", "2b", "1/3", "2/3", 0.3746]], "relaxed_in": "r²SCAN", "starting_structure": "a calculated one from the Materials Project"}, "ground_state": {"method": "r²SCAN", "program": "our DFT code", "energy_above_hull_meV_per_atom": 78, "magnetic_order": "none"}, "notes_on_the_results": {"notes": ["VASP then ran DD-RSH-CAM on seven of the defect's structures and on the perfect cell, with the atoms held. Those are the states that were stable in r²SCAN or might become so, and the hybrid hasn't tested any other charge. The valence-band top is the perfect cell's highest level, moved by r²SCAN's step from its k-point to the true top, and the gap of 7.4 eV is DD-RSH-CAM's by our DFT code. DD-RSH-CAM's share of exact exchange falls from 100% at short range to 22% at long range, which is the inverse of the crystal's electronic permittivity, and is half way between at 0.3 Å.", "As the Fermi level rises through the gap, the defect's charge goes from +3 to +2, then +1, then −3. (+3/+2) lies 0.88 eV above the valence-band top and 6.49 eV below the conduction-band bottom. (+2/+1) lies 1.03 eV above the valence-band top and 6.35 eV below the conduction-band bottom. (+1/−3) lies 4.77 eV above the valence-band top and 2.60 eV below the conduction-band bottom. It takes more than one electron at once (negative U), and there the charge 0 lies 0.17 eV higher, −1 lies 0.49 eV higher and −2 lies 0.50 eV higher.", "Counting from the valence-band top, the study from r²SCAN's energies, in HSE06's gap of 6.5 eV, has (+3/+2) at 0.41 eV; (+2/+1) at 0.62 eV; (+1/−3) at 4.30 eV. That puts (+3/+2) 6.13 eV, (+2/+1) 5.91 eV and (+1/−3) 2.23 eV below HSE06's conduction-band bottom.", "At a charge of +3, its 4 nearest B (at first 1.56 Å away) move about 0.35 Å outwards. At a charge of +2, with one unpaired electron and 58% of the atoms' spin on four B, its 4 nearest B (at first 1.56 Å away) move about 0.25 Å outwards. At a charge of +1, its 4 nearest B (at first 1.56 Å away) move about 0.1 Å outwards. At a charge of −3, one B atom nearby moves 1.5 Å, into the empty site, and then has 3 B at 1.61 Å.", "At a charge of −3 it has in effect become B on N's site beside a vacancy of B. No barrier to that change was calculated, so a plain vacancy may persist, with other levels. Only the nearest neighbours are listed, so longer bonds may be left out.", "The study in r²SCAN has these doubts, which the hybrid hasn't tested. With the Fermi level at the conduction-band bottom, B on N's site and a distant vacancy of B together cost 3.2 eV less, so there this vacancy may turn into such a pair.", "The charge +2 is stable by only 0.08 eV, which is within this method's error, so it may not be stable at all.", "The remaining notes are on the crystal's structure and ground state.", "The crystal lies 78 meV per atom above another structure of this formula, a measured one (COD 9008997) in space group P6_3/mmc, whose strongest bonds, judged by their lengths, form layers."]}, "run_times": {"this_property": ["Our DFT code, r²SCAN DFPT permittivity and Born charges with their ground state (4 atoms, 486 k-points, further k-points of its own for the field's response): 8 s on 4 vCPUs (AMD EPYC).", "Our DFT code, RPA@r²SCAN dielectric matrix at one q-point with its ground state (4 atoms, 18 k-points, 212 empty bands, 150 eV screening cutoff): 2 s on 4 vCPUs (AMD EPYC).", "Our DFT code, DD-RSH-CAM single point (4 atoms, 320 k-points): 5 s on 16 vCPUs (AMD EPYC).", "Our DFT code, DD-RSH-CAM's screened stand-in single point with band energies, 2 runs (4 atoms, 320 k-points, bands at 1 k-point): 6 to 7 s each on 16 vCPUs (AMD EPYC).", "Our DFT code, r²SCAN single point (4 atoms, 486 k-points): 4 s on 4 vCPUs (AMD EPYC).", "Our DFT code, HSE06 single point with band energies, 2 runs (4 atoms, 320 k-points, bands at 1 k-point): 5 to 6 s each on 16 vCPUs (AMD EPYC).", "Our DFT code, r²SCAN single point with band energies (4 atoms, 1,008 k-points, bands at 4 k-points): 5 s on 4 vCPUs (AMD EPYC).", "Our DFT code, r²SCAN DFPT Γ-point phonons, permittivity and Born charges with their ground state (4 atoms, 486 k-points, further k-points of its own for the field's response): 9 s on 4 vCPUs (AMD EPYC).", "pydefect, finite-size charge corrections, 29 runs: 2 to 3 s each on 4 vCPUs (AMD EPYC), summing to 73 s.", "Its runs, timed or not, include those on the perfect crystal, and the semilocal search for the defect's structures."]}}